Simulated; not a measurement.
{"formula": "Hf2ZrPd3", "space_group": "P4/mmm", "property": "magnetic moments under pressure", "method": {"name": "r²SCAN, from cells of slightly less and more volume with the shape and atoms relaxed, at 0 K", "program": "dft", "known_error": "In our tests of r²SCAN on three strongly magnetic metals, the net moment's fall with pressure was within 12% of the measured one in two of them, but three times too small in YFe₂, and in 29 crystals whose d ln m/d ln V was 1 or more, another meta-GGA found no magnetic order in half, and typically differed by a factor of two in the rest."}, "notes": ["The values leave out spin–orbit coupling."], "caution": "The crystal's structure or ground state is in some doubt; see the notes after the results.", "values": {"log_moment_slope_with_log_volume": 8.82, "hydrostatic_bulk_modulus_GPa": 139}, "structure": {"cell": {"a": 3.327, "c": 9.988}, "sites": [["Hf", "2g", 0, 0, 0.3345], ["Zr", "1a", 0, 0, 0], ["Pd", "1d", 0.5, 0.5, 0.5], ["Pd", "2h", 0.5, 0.5, 0.1898]], "relaxed_in": "r²SCAN", "starting_structure": "a calculated one from the Alexandria database"}, "ground_state": {"method": "r²SCAN", "program": "dft", "energy_above_hull_meV_per_atom": 75, "magnetic_order": "ferromagnetic", "kind_of_order_is_decided_in_this_method": false}, "notes_on_the_results": {"notes": ["With 2% less and more volume (steps of 0.02 in ln V), and the shape and atoms relaxed, in the same magnetic order, the pressure changes by +2.97 and −2.60 GPa, which is a bulk modulus of 139 GPa. Each 1% of volume changes a by 0.35% and c by 0.30%.", "The integral of the spin density's size, which is 0.10 μB per atom, changes by −14.48% when squeezed and by +20.81% when stretched, so d ln m/d ln V is 8.82. The net moment changes by −0.089 and +0.152 μB per formula unit.", "The remaining notes are on the crystal's structure and ground state.", "The magnetic order is undecided, since the lowest states are too close to rank with confidence. DFT often gives a metal weak moments that the real one lacks, so this one's may not be real."]}, "run_times": {"this_property": ["r²SCAN relaxation in a fixed cell, 7 runs (6 atoms, 768 k-points, spin-polarised, 4 steps): 13 to 47 s each on 16 vCPUs, summing to 2.9 min."]}}